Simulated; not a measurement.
{"material": "amorphous Zr₀.₆Hf₀.₄O₁.₂₂N₀.₅₂ on GaN", "family": "amorphous insulators on GaN and silicon carbide", "design": {"channel": "GaN", "host": "Zr", "guest": "Hf", "share": 0.4, "nitrogen": 0.3}, "what": "one cell of amorphous Zr₀.₆Hf₀.₄O₁.₂₂N₀.₅₂", "formula": "Hf15Zr23N20O46", "method": "Quenched from the melt with the learned potential PET-MAD, which also gave the vibrations, and relaxed with its cell in r²SCAN (our DFT code). The gap with vibrations is from one snapshot, so its difference from the gap at rest is noisy. A gap is at Γ. It passes over one filled level for every 20 anions, and up to as many empty ones that are spread over fewer than ten atoms. The optical permittivity is from r²SCAN in VASP.", "check_against_measurements": {"summary": "Barriers for holes were compared with 18 photoemission values from three groups, mostly of simple oxides on GaN. A change of insulator within one group's values was 0.63 eV off, against 1.03 eV for predicting no change, but among the metal oxides alone it was hardly better than predicting no change. Barriers for electrons failed the same check (1.6 eV off, no better than no change), and oxynitrides, the interface's own dipole and the other properties are unchecked.", "properties": {"barrier for holes": {"bar": "missed, with an error in a change of 0.63 eV, where 0.5 was allowed and predicting no change gives 1.03", "least_change_taken_as_resolved": "0.65 eV"}}, "failed": {"barrier for electrons": "an error in a change of 1.63 eV, against a bar of 0.50 and 1.60 for predicting no change"}}, "known_limit": "Against 12 measured cases on GaN and SiC, ten of this method's conduction edges were within about 0.8 eV, as often high as low. MgO's was about 3 eV too low, and that of an oxide of Al and Ti 1.5 eV too high. So a change in the barrier for electrons between insulators was no better than predicting none.", "caveats": ["By our own rule, a cell is partly crystallised if its cations' strongest Bragg peak is over half a perfect crystal's. Glassy ones have 0.15 to 0.4 of it, and some lie between.", "The hybrid's gaps of these glasses can miss those of real films by about 2 eV either way. Silica's is 9.9 eV against a measured 8.9 (Afanas'ev and Stesmans, 2000), and MgO's barriers on GaN are 2.3 eV for holes and 0.1 for electrons, against a measured 1.2 and 2.8 (Supardan and colleagues, 2019)."], "quench_ps": 13.8, "partly_crystallised": false, "density_g_cm3": 7.046, "optical_permittivity_zz": 5.536, "gap_ev": {"r2scan": 3.025, "hse06": 3.821, "dielectric_dependent_pbe0": 4.022, "dielectric_dependent_pbe0_with_vibrations": 3.768}, "cations": {"Hf": {"anions_around": 6.133, "median_bond_angstrom": 2.111}, "Zr": {"anions_around": 6.087, "median_bond_angstrom": 2.147}}, "largest_force_left_ev_angstrom": 0.022, "structure_from_learned_potential": {"lattice_angstrom": [[11.1, 0.0, 0.0], [0.0, 11.1, 0.0], [0.0, 0.0, 11.1]], "sites_fractional": [["O", 0.6834, 0.0707, 0.5683], ["Hf", 0.3459, 0.6535, 0.0042], ["Zr", 0.192, 0.363, 0.4945], ["Hf", 0.9508, 0.9176, 0.0119], ["O", 0.8199, 0.2335, 0.6958], ["O", 0.3549, 0.7382, 0.6905], ["O", 0.7934, 0.2827, 0.4712], ["Hf", 0.6782, 0.3339, 0.6343], ["Hf", 0.8611, 0.1939, 0.044], ["Zr", 0.1984, 0.7241, 0.5702], ["O", 0.5788, 0.1972, 0.7464], ["N", 0.2711, 0.1943, 0.5189], ["Hf", 0.0491, 0.6496, 0.8753], ["Zr", 0.8459, 0.3674, 0.3062], ["O", 0.5324, 0.6282, 0.0268], ["O", 0.4157, 0.8223, 0.9285], ["O", 0.9321, 0.3095, 0.9177], ["O", 0.8121, 0.7151, 0.58], ["Zr", 0.2806, 0.5909, 0.3156], ["O", 0.8691, 0.5644, 0.8196], ["Zr", 0.2256, 0.8679, 0.2483], ["Hf", 0.7327, 0.8978, 0.5324], ["O", 0.1451, 0.5469, 0.4916], ["O", 0.1175, 0.4634, 0.869], ["N", 0.6992, 0.4359, 0.0434], ["Zr", 0.5526, 0.4595, 0.9227], ["O", 0.4989, 0.3979, 0.1783], ["Zr", 0.6724, 0.1529, 0.4014], ["O", 0.3832, 0.5339, 0.8543], ["Zr", 0.7494, 0.0814, 0.7687], ["N", 0.5408, 0.283, 0.5215], ["O", 0.9447, 0.3726, 0.1443], ["Zr", 0.6086, 0.8186, 0.9735], ["N", 0.5148, 0.1822, 0.2945], ["O", 0.3534, 0.6399, 0.4937], ["N", 0.9297, 0.841, 0.2606], ["N", 0.7741, 0.8554, 0.0372], ["Hf", 0.5099, 0.132, 0.9069], ["O", 0.3986, 0.0301, 0.6358], ["O", 0.9752, 0.8154, 0.8512], ["N", 0.6005, 0.4675, 0.7464], ["Zr", 0.1313, 0.3621, 0.2137], ["Zr", 0.0632, 0.295, 0.7846], ["O", 0.6979, 0.1794, 0.957], ["O", 0.6127, 0.7224, 0.8141], ["N", 0.0327, 0.3676, 0.619], ["Hf", 0.9787, 0.0141, 0.2928], ["O", 0.0681, 0.6571, 0.6806], ["O", 0.6027, 0.9666, 0.8418], ["Hf", 0.2773, 0.3729, 0.9451], ["O", 0.1492, 0.0084, 0.3474], ["N", 0.7671, 0.6446, 0.2244], ["Zr", 0.9499, 0.209, 0.5329], ["N", 0.76, 0.2186, 0.218], ["O", 0.6714, 0.7682, 0.3971], ["N", 0.3832, 0.9081, 0.3776], ["O", 0.1196, 0.8784, 0.0972], ["N", 0.4579, 0.3041, 0.9529], ["N", 0.1533, 0.9016, 0.6044], ["Hf", 0.4768, 0.3539, 0.3575], ["N", 0.571, 0.8533, 0.5955], ["N", 0.6628, 0.444, 0.3447], ["O", 0.2045, 0.7366, 0.9216], ["O", 0.3028, 0.7176, 0.1712], ["O", 0.1736, 0.7433, 0.3771], ["Zr", 0.4361, 0.5602, 0.6684], ["Zr", 0.3991, 0.2262, 0.643], ["Zr", 0.6095, 0.5518, 0.1885], ["Zr", 0.7423, 0.8325, 0.221], ["N", 0.2893, 0.3991, 0.3351], ["O", 0.1161, 0.541, 0.2363], ["Hf", 0.4859, 0.9964, 0.2349], ["Zr", 0.7263, 0.624, 0.7158], ["O", 0.8448, 0.9472, 0.6776], ["Hf", 0.2574, 0.9237, 0.9688], ["O", 0.1857, 0.2784, 0.065], ["Hf", 0.7354, 0.594, 0.4303], ["O", 0.3303, 0.9746, 0.1334], ["N", 0.0355, 0.2896, 0.3734], ["O", 0.8846, 0.0524, 0.8925], ["Hf", 0.027, 0.9537, 0.7329], ["O", 0.5801, 0.6098, 0.5596], ["O", 0.5594, 0.8439, 0.158], ["Zr", 0.9627, 0.653, 0.2318], ["N", 0.9697, 0.6247, 0.0433], ["O", 0.367, 0.0335, 0.8648], ["O", 0.0335, 0.1316, 0.6817], ["O", 0.3437, 0.4151, 0.6147], ["O", 0.2903, 0.4996, 0.0748], ["O", 0.4758, 0.6178, 0.3052], ["Zr", 0.8737, 0.4751, 0.9924], ["O", 0.2435, 0.2677, 0.7897], ["O", 0.5356, 0.0814, 0.0788], ["O", 0.6632, 0.98, 0.3338], ["Zr", 0.4929, 0.7616, 0.451], ["Zr", 0.6003, 0.2543, 0.1266], ["Hf", 0.4586, 0.8887, 0.7374], ["N", 0.9623, 0.0715, 0.1236], ["N", 0.9106, 0.5432, 0.3904], ["O", 0.1184, 0.9945, 0.8839], ["Zr", 0.2678, 0.0113, 0.502], ["O", 0.8825, 0.0583, 0.4379], ["O", 0.7861, 0.4846, 0.5918], ["Zr", 0.9739, 0.5373, 0.5696]]}, "structure_after_r2scan": {"lattice_angstrom": [[11.056, -0.152, 0.032], [-0.152, 11.175, -0.012], [0.032, -0.012, 11.049]], "sites_fractional": [["O", 0.6864, 0.0711, 0.5745], ["Hf", 0.3451, 0.6514, 0.0062], ["Zr", 0.1922, 0.36, 0.4936], ["Hf", 0.952, 0.9208, 0.0111], ["O", 0.825, 0.2355, 0.6993], ["O", 0.3555, 0.7407, 0.6902], ["O", 0.7923, 0.2807, 0.4719], ["Hf", 0.6818, 0.3324, 0.637], ["Hf", 0.8615, 0.1937, 0.0483], ["Zr", 0.1993, 0.7266, 0.5701], ["O", 0.5822, 0.1994, 0.7481], ["N", 0.2777, 0.1977, 0.5138], ["Hf", 0.0473, 0.6505, 0.875], ["Zr", 0.8439, 0.3656, 0.3081], ["O", 0.5305, 0.6279, 0.0303], ["O", 0.4171, 0.8214, 0.9278], ["O", 0.9297, 0.3094, 0.9179], ["O", 0.8148, 0.7164, 0.5791], ["Zr", 0.2781, 0.59, 0.3192], ["O", 0.8692, 0.5612, 0.8207], ["Zr", 0.2208, 0.8642, 0.2489], ["Hf", 0.7384, 0.9003, 0.5345], ["O", 0.1487, 0.5435, 0.4893], ["O", 0.1169, 0.4635, 0.8654], ["N", 0.6958, 0.4359, 0.0452], ["Zr", 0.5527, 0.4618, 0.9207], ["O", 0.4949, 0.3952, 0.1845], ["Zr", 0.6662, 0.151, 0.4063], ["O", 0.3842, 0.5333, 0.854], ["Zr", 0.7514, 0.0829, 0.7714], ["N", 0.5454, 0.2788, 0.5231], ["O", 0.9425, 0.3691, 0.1443], ["Zr", 0.609, 0.8183, 0.9719], ["N", 0.5107, 0.1814, 0.2973], ["O", 0.3533, 0.6442, 0.4936], ["N", 0.9313, 0.8447, 0.2625], ["N", 0.7755, 0.857, 0.0369], ["Hf", 0.5094, 0.1344, 0.907], ["O", 0.4017, 0.035, 0.6312], ["O", 0.9765, 0.8138, 0.8507], ["N", 0.6006, 0.4671, 0.7436], ["Zr", 0.1327, 0.3635, 0.2096], ["Zr", 0.0593, 0.2963, 0.7829], ["O", 0.6979, 0.1794, 0.9587], ["O", 0.6206, 0.7155, 0.8194], ["N", 0.0317, 0.366, 0.6153], ["Hf", 0.9807, 0.018, 0.2939], ["O", 0.0689, 0.6552, 0.6789], ["O", 0.6023, 0.9675, 0.8412], ["Hf", 0.2765, 0.3723, 0.942], ["O", 0.151, 0.0082, 0.3462], ["N", 0.7642, 0.6498, 0.2295], ["Zr", 0.9468, 0.2054, 0.5322], ["N", 0.7568, 0.2177, 0.2193], ["O", 0.6758, 0.7726, 0.4004], ["N", 0.3804, 0.906, 0.3783], ["O", 0.1173, 0.8745, 0.0956], ["N", 0.4569, 0.305, 0.9526], ["N", 0.1572, 0.9028, 0.6054], ["Hf", 0.4721, 0.35, 0.3628], ["N", 0.5715, 0.856, 0.5962], ["N", 0.6637, 0.443, 0.3455], ["O", 0.2051, 0.734, 0.9233], ["O", 0.3001, 0.7163, 0.1725], ["O", 0.1663, 0.741, 0.3775], ["Zr", 0.4377, 0.5632, 0.6664], ["Zr", 0.4005, 0.2281, 0.6433], ["Zr", 0.6079, 0.5504, 0.1896], ["Zr", 0.7429, 0.8361, 0.2217], ["N", 0.2856, 0.3998, 0.3323], ["O", 0.1137, 0.5406, 0.2368], ["Hf", 0.4854, 0.9964, 0.234], ["Zr", 0.7303, 0.6233, 0.7152], ["O", 0.847, 0.948, 0.6809], ["Hf", 0.2581, 0.9189, 0.9687], ["O", 0.1794, 0.2774, 0.0588], ["Hf", 0.736, 0.597, 0.4293], ["O", 0.3294, 0.9694, 0.1334], ["N", 0.0355, 0.2817, 0.3722], ["O", 0.8875, 0.0548, 0.8935], ["Hf", 0.03, 0.9551, 0.733], ["O", 0.5814, 0.6124, 0.5585], ["O", 0.5607, 0.8473, 0.1569], ["Zr", 0.9637, 0.6566, 0.2315], ["N", 0.9691, 0.6215, 0.0446], ["O", 0.3674, 0.032, 0.8618], ["O", 0.0368, 0.1308, 0.6774], ["O", 0.3512, 0.4169, 0.6053], ["O", 0.2857, 0.497, 0.0747], ["O", 0.4763, 0.6177, 0.3059], ["Zr", 0.8724, 0.4717, 0.991], ["O", 0.242, 0.272, 0.7841], ["O", 0.5307, 0.0858, 0.0792], ["O", 0.6559, 0.9815, 0.335], ["Zr", 0.4956, 0.7654, 0.4505], ["Zr", 0.5973, 0.2563, 0.1296], ["Hf", 0.4558, 0.8947, 0.7346], ["N", 0.961, 0.0713, 0.1244], ["N", 0.9102, 0.5422, 0.3873], ["O", 0.1206, 0.9927, 0.8852], ["Zr", 0.2704, 0.0144, 0.4985], ["O", 0.8779, 0.0527, 0.4388], ["O", 0.7877, 0.4852, 0.5907], ["Zr", 0.9761, 0.534, 0.5656]]}, "run_times": ["r²SCAN and HSE06 on the channel's crystal in our DFT code (4 atoms): 11 s on 16 vCPUs (Intel Xeon).", "melt, quench and vibrations of the glass with PET-MAD, 6 runs (104 atoms): 1,977 to 2,547 s each on 4 vCPUs (AMD EPYC).", "r²SCAN relaxation of the glass in our DFT code, 6 runs (104 atoms): 116 to 1,051 s each on 16 vCPUs (AMD EPYC, Intel Xeon).", "levels of the glass in our DFT code, once with HSE06 and twice with dielectric-dependent PBE0, 6 runs (104 atoms): 361 to 613 s each on 16 vCPUs (AMD EPYC, Intel Xeon).", "melt and quench of the insulator on the channel with PET-MAD, 10 runs (285 atoms): 1,681 to 1,999 s each on 16 vCPUs (AMD EPYC).", "r²SCAN relaxation of the stack in our DFT code, 10 runs (375 atoms): 446 to 1,885 s each on 16 vCPUs (AMD EPYC, Intel Xeon)."]}